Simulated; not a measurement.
{"formula": "FeP4", "space_group": "C222_1", "property": "phonon spectrum", "method": {"name": "harmonic phonons by finite displacements in r²SCAN", "program": "The DFT code for the forces and phonopy 4.13 for the interpolation, with our own scripts for the force constants and sums", "known_error": "In our tests of r²SCAN on insulators without moments, the highest optical frequency at Γ, without any longitudinal shift, was typically 1.3% from the measured one (91 crystals) and the entropy at 298 K 1.2% (62), with nine in ten within about 6 and 4%, but one soft polar mode was 30% too low."}, "notes": ["The force constants are from frozen waves at 6 distinct wavevectors, on a superlattice that is at least 9 Å across.", "The LO–TO splitting is from Born charges and ε∞ found by perturbation theory with r²SCAN.", "The optical frequencies at Γ are without the shift of the longitudinal modes.", "On a superlattice under 10 Å across the displacements may be off by 5% or more, since it has few of the long waves on which they rest.", "The sums over the modes are given whether or not the crystal survives to each temperature, and leave out anharmonicity and thermal expansion.", "An instability between the calculated wavevectors could be missed, as could a weak one to a uniform strain.", "The Debye temperature is that of a Debye spectrum with the same mean frequency, and can lie far from the usual one, which rests on the sound waves.", "The dispersion's lines are in the reciprocal axes of the conventional cell, and run from Γ up to the wave that doubles the primitive cell. A point with * is interpolated, which is least sure for the lowest branches, and can make a real mode imaginary. At ζ = 0 the longitudinal modes have their shift for that direction. On a superlattice under 10 Å across, a low mode with * can be off by half or more, as one was in our test of HfVGe.", "Wavevectors q are in the reciprocal axes of the conventional cell. After ≡ comes the shortest equivalent one.", "The remaining notes are on the crystal's structure and ground state.", "A real form can lie above another if it is made at high pressure or temperature. DFT can also misrank two forms, as r²SCAN puts rutile above anatase, and hcp Co above bcc.", "r²SCAN puts the magnetic metals Cr, Fe and Co too low in energy beside many of their compounds, so one that has been made can seem unstable, most of all where that element is among its competing phases.", "The gap in r²SCAN is typically 20 to 30% too narrow, by our tests."], "caution": "The crystal's structure or ground state is in some doubt; see the notes after the results.", "structure": {"cell": {"a": 4.989, "b": 10.205, "c": 5.53}, "sites": [["Fe", "4b", 0, 0.1736, 0.25], ["P", "8c", 0.1802, 0.1823, 0.6339], ["P", "8c", 0.2116, 0.4812, 0.6976]], "relaxed_in": "r²SCAN", "starting_structure": "a measured one from the Crystallography Open Database"}, "values": {"has_imaginary_modes": false, "highest_frequency_cm-1": 527, "optical_frequencies_at_gamma_cm-1": [176, 190, 239, 258, 282, 287, 287, 288, 296, 300, 326, 328, 349, 362, 364, 375, 383, 405, 405, 410, 414, 446, 455, 476, 484, 513, 524], "highest_longitudinal_frequency_at_gamma_cm-1": 527, "frequencies_at_zone_boundary_cm-1": {"q = (0, 0, 1/2)": [123, 123, 134, 134, 213, 213, 245, 245, 282, 282, 306, 306, 329, 329, 342, 342, 363, 363, 382, 382, 412, 412, 415, 415, 464, 464, 475, 475, 518, 518], "q = (1, 0, 0) ≡ (0, 1, 0)": [141, 149, 173, 188, 218, 218, 233, 243, 254, 281, 289, 293, 313, 324, 333, 342, 358, 378, 379, 380, 398, 401, 417, 429, 447, 465, 479, 490, 513, 520], "q = (1/2, 1/2, 0)": [164, 169, 178, 192, 214, 224, 242, 252, 254, 276, 293, 301, 310, 323, 336, 353, 355, 365, 371, 376, 393, 397, 421, 424, 450, 473, 484, 486, 508, 513], "q = (1, 0, 1/2) ≡ (0, 1, 1/2)": [197, 197, 208, 208, 213, 213, 231, 231, 272, 272, 288, 288, 303, 303, 332, 332, 355, 355, 387, 387, 403, 403, 419, 419, 465, 465, 478, 478, 518, 518], "q = (1/2, 1/2, 1/2)": [199, 199, 210, 210, 222, 222, 249, 249, 263, 263, 278, 278, 304, 304, 350, 350, 358, 358, 369, 369, 402, 402, 426, 426, 462, 462, 490, 490, 508, 508]}, "dispersion_cm-1": {"(ζ, 0, 0)": {"ζ = 0": [0, 0, 0, 176, 190, 239, 258, 283, 287, 287, 288, 296, 300, 326, 328, 349, 364, 375, 383, 387, 405, 405, 410, 416, 450, 455, 476, 484, 513, 524], "ζ = 1/2*": [156, 176, 184, 194, 210, 217, 226, 259, 272, 281, 282, 303, 310, 322, 332, 354, 359, 359, 372, 379, 391, 396, 421, 426, 452, 472, 481, 487, 508, 512], "ζ = 1": [141, 149, 173, 188, 218, 218, 233, 243, 254, 281, 289, 293, 313, 324, 333, 342, 358, 378, 379, 380, 398, 401, 417, 429, 447, 465, 479, 490, 513, 520]}, "(0, ζ, 0)": {"ζ = 0": [0, 0, 0, 176, 190, 239, 258, 282, 287, 287, 288, 296, 300, 326, 328, 349, 362, 375, 375, 394, 405, 405, 414, 441, 446, 455, 476, 488, 513, 527], "ζ = 1/2*": [73, 100, 135, 192, 216, 227, 239, 240, 260, 287, 290, 298, 312, 332, 342, 348, 358, 368, 375, 390, 402, 403, 416, 434, 447, 460, 483, 484, 513, 524], "ζ = 1": [141, 149, 173, 188, 218, 218, 233, 243, 254, 281, 289, 293, 313, 324, 333, 342, 358, 378, 379, 380, 398, 401, 417, 429, 447, 465, 479, 490, 513, 520]}, "(0, 0, ζ)": {"ζ = 0": [0, 0, 0, 177, 190, 239, 263, 282, 287, 288, 290, 296, 310, 328, 332, 349, 362, 364, 383, 392, 405, 410, 414, 422, 446, 455, 476, 484, 513, 524], "ζ = 1/4*": [64, 77, 131, 166, 173, 225, 242, 278, 285, 285, 300, 306, 319, 326, 335, 353, 355, 365, 386, 388, 403, 407, 415, 424, 454, 462, 472, 482, 514, 522], "ζ = 1/2": [123, 123, 134, 134, 213, 213, 245, 245, 282, 282, 306, 306, 329, 329, 342, 342, 363, 363, 382, 382, 412, 412, 415, 415, 464, 464, 475, 475, 518, 518]}}, "density_of_states": {"bin_width_cm-1": 40, "percent_of_modes": [0, 0, 1, 3, 7, 11, 10, 12, 12, 13, 11, 9, 10, 1]}, "mean_frequency_cm-1": 336, "mean_frequency_by_element_cm-1": {"Fe": 299, "P": 345}, "debye_temperature_of_the_mean_frequency_K": 644, "widest_gap_cm-1": 17, "branch_groups": [{"branches": 28, "range_cm-1": [0, 490], "kinetic_energy_percent": {"P": 79, "Fe": 21}}, {"branches": 2, "range_cm-1": [507, 527], "kinetic_energy_percent": {"P": 96}}], "zero_point_energy_meV_per_atom": 62.5, "vibrational_free_energy_meV_per_atom": {"50 K": 62, "100 K": 62, "200 K": 56, "298 K": 42, "600 K": -38, "1000 K": -201}, "vibrational_entropy_J_per_K_mol_atoms": {"50 K": 0.3, "100 K": 2.4, "200 K": 10.0, "298 K": 17.1, "600 K": 32.6, "1000 K": 44.8}, "isochoric_heat_capacity_J_per_K_mol_atoms": {"50 K": 1.0, "100 K": 6.2, "200 K": 15.7, "298 K": 19.9, "600 K": 23.5, "1000 K": 24.4}, "isochoric_specific_heat_at_298_K_J_per_g_K": 0.554, "mean_on_site_force_constant_N_per_m": {"Fe": 322, "P": 239}, "rms_displacement_along_one_axis_at_298_K_Å": {"Fe": 0.05, "P": 0.059}, "rms_displacement_along_one_axis_at_0_K_Å": {"Fe": 0.034, "P": 0.042}, "rms_displacement_by_axis_at_298_K_Å": {"Fe": {"a": 0.051, "b": 0.049, "c": 0.052}, "P": {"a": 0.057, "b": 0.061, "c": 0.061}}}, "ground_state": {"method": "r²SCAN", "program": "dft", "energy_above_hull_meV_per_atom": 27, "magnetic_order": "none"}, "notes_on_the_results": {"notes": ["The zone's boundary is listed only where a wave doubles the cell. The softest mode there has 68% of its kinetic energy on P and 32% on Fe, and moves the atoms mostly along b.", "The remaining notes are on the crystal's structure and ground state.", "The crystal lies 27 meV per atom above another structure of this formula, a measured one (COD 1539808) in space group C2/c."]}, "run_times": {"this_property": ["r²SCAN single point, 17 runs (10 atoms, 192 k-points): 15 to 37 s each on 4 vCPUs, summing to 6.7 min.", "r²SCAN single point, 54 runs (20 atoms, 96 k-points): 12 to 28 s each on 16 vCPUs, summing to 15 min.", "r²SCAN DFPT permittivity and Born charges with their ground state (10 atoms, 160 k-points, further k-points of its own for the field's response): 15 s on 16 vCPUs (AMD EPYC).", "phonopy, phonon spectrum and thermal properties from given force constants (10 atoms): 3 s on 4 vCPUs (Intel Xeon).", "phonopy, phonon density of states from given force constants (10 atoms): 2 s on 4 vCPUs (Intel Xeon).", "phonopy, phonon dispersion from given force constants (10 atoms): 2 s on 4 vCPUs (Intel Xeon).", "Together these used 4.4 vCPU-hours."]}}